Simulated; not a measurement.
{"formula": "NaVF4", "space_group": "P2_1/c", "property": "band gap", "method": {"name": "HSE06, without phonons or spin–orbit coupling", "program": "dft", "known_error": "In our tests on 44 magnetic insulators of 3d metals, HSE06 missed the measured gap, mostly an edge of absorption, by 0.7 eV on average, and was usually too wide."}, "notes": ["Excitations within a partly filled d shell can absorb light far below this gap.", "Coordinates of k are in the reciprocal axes of the conventional cell.", "The remaining notes are on the crystal's structure and ground state.", "r²SCAN+U can choose the wrong magnetic order, or give one to a crystal that really has none."], "structure": {"cell": {"a": 7.833, "b": 5.286, "c": 7.55, "beta": 100.89}, "sites": [["Na", "4e", 0.1418, 0.2162, 0.3837], ["V", "4e", 0.3281, 0.7421, 0.1978], ["F", "4e", 0.1251, 0.5457, 0.1888], ["F", "4e", 0.1935, 0.0247, 0.1178], ["F", "4e", 0.3271, 0.6275, 0.9464], ["F", "4e", 0.4569, 0.0665, 0.7967]], "relaxed_in": "r²SCAN+U (U = 1 eV on V)", "starting_structure": "a calculated one from the Materials Project"}, "values": {"band_gap_eV": 3.44, "gap_type": "indirect, but nearly direct", "valence_top_at": "zone-boundary point k = (0, 0, 0.5)", "conduction_bottom_at": "zone-boundary point k = (0.5, 0, 0)", "least_direct_gap_eV": 3.46, "least_direct_gap_at": "zone-boundary point k = (0.5, 0, −0.5)", "sizes_of_the_largest_moments_within_atomic_spheres_μB": {"V": 1.5}}, "ground_state": {"method": "r²SCAN+U", "program": "dft", "energy_above_hull_meV_per_atom": 0, "band_gap_eV": 1.66, "magnetic_order": "antiferromagnetic"}, "run_times": {"this_property": ["HSE06 single point with band energies (24 atoms, 24 k-points, bands at 2 k-points, spin-polarised): 12 min on 16 vCPUs (Intel Xeon)."]}}